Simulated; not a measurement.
{"formula": "Ta6Zn7", "space_group": "R-3m", "property": "surface energy and work function", "of": {"face": "(0 0 0 1)", "terminations": ["Ta, with Zn at 0.47 Å beneath it as cut", "3 Zn, with Ta at 1.25 Å beneath it as cut"]}, "method": {"name": "r²SCAN on a slab", "program": "dft", "known_error": "In our r²SCAN tests, work functions were 0.2 eV too low on average and up to 0.7 (37 faces of 16 crystals), and five elements' mean surface energies within 21% of measurement; compounds' are untested."}, "notes": ["The surface stress is rough: in our test on one face of a metal, it went from 0.8 to 1.9 N/m with the mesh and the thickness.", "The cut breaks 41.3 Ta–Zn (2.90 to 2.97 Å), 13.8 Zn–Zn (2.53 Å) and 4.6 Ta–Ta (2.84 Å) bonds per nm², for the two new faces together.", "The slab's two sides differ, so its energy and stress are their means, and any pair of numbers is in the order of the terminations.", "The slab is bare and stoichiometric. A learned potential (PET-OMat) chose its cut and starting positions, from which r²SCAN relaxed it, with its middle held. A reconstruction may have been missed, and no other thickness was tried.", "The values leave out spin–orbit coupling."], "structure": {"cell": {"a": 5.016, "c": 27.309}, "sites": [["Ta", "6c", 0, 0, 0.1648], ["Ta", "6c", 0, 0, 0.3506], ["Ta", "6c", 0, 0, 0.4544], ["Zn", "3a", 0, 0, 0], ["Zn", "18h", 0.1641, 0.8359, 0.7419]], "relaxed_in": "r²SCAN", "starting_structure": "a calculated one from the Materials Project", "slab": {"atoms": 26, "thickness_A": 18.2, "surface_cell": {"a": 5.02, "b": 5.02, "gamma": 120.0}}}, "values": {"mean_surface_energy_J_per_m2": 2.25, "work_function_eV": [4.16, 4.93], "mean_tensile_surface_stress_averaged_over_directions_N_per_m": 2.4, "outer_atoms_move_out_from_slab_middle_A": [{"Ta": -0.16}, {"Zn": -0.05}]}, "ground_state": {"method": "r²SCAN", "program": "dft", "energy_above_hull_meV_per_atom": 0, "magnetic_order": "none"}, "run_times": {"this_property": ["The learned potential PET-OMat, first guess at the structure, which DFT may not use (13 atoms): 17 s on 4 vCPUs (AMD EPYC).", "The learned potential PET-OMat, screening and relaxations of candidate slabs, 3 runs (at most 112 atoms): from 65 s (1 face) to 3.5 min (13 faces) on 16 vCPUs (AMD EPYC), summing to 6.1 min.", "r²SCAN relaxation in a fixed cell (26 atoms, 64 k-points, cell with vacuum, 5 steps): 87 s on 4 vCPUs (Intel Xeon 6975P-C).", "r²SCAN relaxation in a fixed cell, 2 runs (39 atoms, 32 k-points, cell with vacuum): 44 s (7 steps) and 1.9 min (6 steps) on 16 vCPUs (AMD EPYC).", "r²SCAN single point, 3 runs: from 79 s (26 atoms, 121 k-points, cell with vacuum) to 2.4 min (13 atoms, 1,056 k-points) on 4 vCPUs (Intel Xeon), summing to 5.9 min.", "r²SCAN single point, 2 runs: 29 s (13 atoms, 968 k-points) and 55 s (39 atoms, 66 k-points, cell with vacuum) on 16 vCPUs.", "r²SCAN single point (39 atoms, 66 k-points, cell with vacuum): 6 s on one H100 GPU.", "r²SCAN relaxation in a fixed cell, 2 runs (78 atoms, 16 k-points, cell with vacuum): 3.9 min (7 steps) and 6.4 min (6 steps) on 16 vCPUs (Intel Xeon).", "r²SCAN single point, 3 runs: from 53 s (26 atoms, 576 k-points) to 7.2 min (78 atoms, 36 k-points, cell with vacuum) on 16 vCPUs, summing to 11 min.", "Together these used 8.9 vCPU-hours and 6 s of an H100.", "These runs were for 5 cuts of its faces together."]}}